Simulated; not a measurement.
{"formula": "YO(NO3)", "space_group": "Pcca", "property": "electric field gradients and quadrupole couplings", "method": {"name": "r²SCAN+rVV10", "program": "dft", "known_error": "In our tests on 74 crystals, 83 quadrupole couplings of various elements lay typically 10% from the measured ones, and within 25% four times in five, though small ones can be far off."}, "notes": ["The gradients are for atoms at rest. Vzz is the tensor's principal value of largest size. A coupling is the size of eQVzz/h, for the isotope's tabulated quadrupole moment Q (Stone, IAEA, INDC(NDS)-0833, 2021). A site's number counts its element's sites in the structure's order.", "The remaining notes are on the crystal's structure and ground state.", "The gap in r²SCAN+rVV10 is typically 20 to 30% too narrow, by our tests."], "caution": "The crystal's structure or ground state is in some doubt; see the notes after the results.", "structure": {"cell": {"a": 5.449, "b": 9.186, "c": 5.45}, "sites": [["Y", "4c", 0, 0.1228, 0.25], ["N", "4c", 0, 0.6435, 0.25], ["O", "4c", 0, 0.5136, 0.25], ["O", "4d", 0.25, 0, 0.0105], ["O", "8f", 0.1404, 0.2823, 0.8926]], "relaxed_in": "r²SCAN+rVV10", "starting_structure": "a calculated one from the Alexandria database"}, "values": {"sites": {"Y": {"Vzz_1e21_V_per_m2": 6.5, "asymmetry": 0.71}, "N": {"Vzz_1e21_V_per_m2": 1.11, "asymmetry": 0.32, "Vzz_axis": "at 90° to its shortest bond (to O)", "isotope": "14N", "quadrupole_coupling_size_MHz": 0.549, "highest_NQR_line_MHz": 0.456}, "O1": {"Vzz_1e21_V_per_m2": -23.5, "asymmetry": 0.51, "isotope": "17O", "quadrupole_coupling_size_MHz": 14.6, "highest_NQR_line_MHz": 4.17}, "O2": {"Vzz_1e21_V_per_m2": 1.54, "asymmetry": 0.62, "isotope": "17O", "quadrupole_coupling_size_MHz": 0.951, "highest_NQR_line_MHz": 0.268}, "O3": {"Vzz_1e21_V_per_m2": 23.0, "asymmetry": 0.72, "isotope": "17O", "quadrupole_coupling_size_MHz": 14.2, "highest_NQR_line_MHz": 3.93}}}, "ground_state": {"method": "r²SCAN+rVV10", "program": "dft", "energy_above_hull_meV_per_atom": 0, "magnetic_order": "none"}, "notes_on_the_results": {"notes": ["By Löwdin's projections, N's p orbital along the axis of Vzz holds 0.98 electrons, and the two across it 1.06 each on average. These counts move charge from anions to cations, so they compare only between sites with like neighbours, and to about 0.03 electron. In our tests an imbalance of under 0.2 electron followed the gradient poorly.", "The remaining notes are on the crystal's structure and ground state.", "The crystal's relaxation moved far from the starting structure.", "Only estimates put some other structures of this formula higher, so one may still be lower. They rest partly on a stored DFT result in the DFT code's r²SCAN, shifted by a fit to the scale of the DFT code's r²SCAN+rVV10, and partly on a structure that a learned potential relaxed, and DFT didn't."]}, "run_times": {"this_property": ["r²SCAN+rVV10 single point with electric field gradients (24 atoms, 150 k-points): 9 s on 16 vCPUs (AMD EPYC).", "r²SCAN+rVV10 single point (24 atoms, 150 k-points): 9 s on 16 vCPUs (AMD EPYC).", "Together these used 4.8 vCPU-minutes."]}}